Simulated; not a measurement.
{"formula": "MnCoZn4", "space_group": "C2/m", "property": "relaxed structure and formation energy", "method": {"name": "r²SCAN", "program": "dft", "known_error": "On magnetic metals in our tests, it missed measured formation enthalpies by 0.08 eV per atom and volumes by 2% on average. Its competing phases and elements may have used any of our builds. Put on one zero, their energies agreed within 0.13 meV per atom in nine of ten, but about one magnetic run in fifty ended in another state."}, "notes": ["A learned potential took the relaxation's first steps, and DFT finished it. No distortion of lower symmetry was looked for, except any that an order of spins or orbitals brings, so the crystal may be unstable against one.", "The hull is built from a list of measured and predicted phases of these elements, in the same method. Most of those were relaxed by a learned potential and then loosely by DFT, which in a few left the potential's cell as it was.", "In our tests the cohesive energies of 22 transition metals missed by 0.4 eV per atom on average, and a compound carries its elements' errors in proportion.", "The states at the Fermi level are averaged over about 0.1 eV.", "A label such as Zn1 counts that element's sites, in the structure's order.", "The formation energy is relative to antiferromagnetic δ-Mn (lower in r²SCAN than its usual form), ferromagnetic fcc Co (lower in r²SCAN than its usual form) and hcp Zn.", "Our list of phases has no other structure of this formula, so none was compared.", "r²SCAN puts the magnetic metals Cr, Fe and Co too low in energy beside many of their compounds, so one that has been made can seem unstable, most of all where that element is among its competing phases. In our tests, the formation energies of CoSb, Co₂P, Zr₂Co, HfCo₂, FeGe, FeSi and Cr₃Si lay about 0.1 to 0.2 eV per atom above measured ones, but those of Pt's alloys with Cr or Fe (CrPt₃, FePt, FePt₃ and Fe₃Pt) lay about as far below.", "r²SCAN can give a metal moments that are too large, or that the real one lacks, and can choose the wrong order."], "caution": "Some of these results are doubtful; see the notes after them.", "values": {"formation_energy_eV_per_atom": -0.053, "energy_above_hull_meV_per_atom": 51, "cohesive_energy_eV_per_atom": 2.36, "band_gap_eV": 0.0, "states_at_fermi_level_per_eV_per_atom": 0.32, "unenhanced_sommerfeld_coefficient_mJ_per_K2_per_mol_of_atoms": 0.74, "density_g_per_cm3": 7.82, "volume_Å3_per_atom": 13.29, "magnetic_order": "antiferromagnetic", "kind_of_order_is_decided_in_this_method": true, "net_moment_μB_per_formula_unit": 0.0, "dimensions_of_bonding": 3, "is_polar": false, "nearest_neighbours_Å": {"Zn–Zn": 2.41, "Mn–Co": 2.62}, "neighbours": {"Mn": "2 Co at 2.62 Å and 12 Zn (6 at 2.71, 2 at 2.78 and 4 at 2.80 Å)", "Co": "2 Mn at 2.62 Å and 12 Zn at 2.68 to 2.83 Å", "Zn1": "5 Zn at 2.41 to 2.64 Å, 3 Co (1 at 2.68 and 2 at 2.81 Å) and 3 Mn (2 at 2.71 and 1 at 2.78 Å)", "Zn2": "5 Zn at 2.43 to 2.64 Å, 3 Co (2 at 2.69 and 1 at 2.83 Å) and 3 Mn (1 at 2.71 and 2 at 2.80 Å)"}, "lowest_mixture_of_other_formulas": [{"formula": "Co2Zn11", "space_group": "I-43m", "share_of_atoms": 0.57, "formation_energy_eV_per_atom": -0.065, "structure_is_from": "the Materials Project"}, {"formula": "Mn2CoZn2", "space_group": "I4/mmm", "share_of_atoms": 0.395, "formation_energy_eV_per_atom": -0.162, "structure_is_from": "our own calculations"}, {"formula": "MnZn3", "space_group": "Pm-3m", "share_of_atoms": 0.035, "formation_energy_eV_per_atom": -0.101, "structure_is_from": "the Materials Project"}], "energy_above_that_mixture_meV_per_atom": 51}, "structure": {"cell": {"a": 8.955, "b": 4.192, "c": 5.246, "beta": 125.93}, "sites": [["Mn", "2a", 0, 0, 0], ["Co", "2c", 0, 0, 0.5], ["Zn", "4i", 0.3305, 0, 0.0609], ["Zn", "4i", 0.3361, 0, 0.5626]], "relaxed_in": "r²SCAN", "before_relaxation": {"source": "a calculated one from the Alexandria database", "space_group": "C2/m", "cell": {"a": 8.928, "b": 4.247, "c": 5.267, "beta": 125.82}, "sites": [["Mn", "2a", 0, 0, 0], ["Co", "2c", 0, 0, 0.5], ["Zn", "4i", 0.3312, 0, 0.0592], ["Zn", "4i", 0.3353, 0, 0.5606]]}}, "notes_on_the_results": {"notes": ["In its magnetic order, a distortion strains the crystal by up to 0.7%, which is averaged out in the structure that is given."]}, "run_times": {"relaxation_and_ground_state": ["The learned potential PET-OMat, first guess at the structure, which DFT may not use (6 atoms): 9 s on 4 vCPUs (AMD EPYC).", "r²SCAN single point, 6 runs (6 atoms, spin-polarised): from 11 s (135 k-points) to 40 s (420 k-points, light settings) on 4 vCPUs (Intel Xeon), summing to 2.6 min.", "r²SCAN single point, 10 runs (spin-polarised, light settings): from 6 s (12 atoms, 200 k-points) to 24 s (24 atoms, 144 k-points) on 16 vCPUs, summing to 2.2 min.", "r²SCAN relaxation, 4 runs (spin-polarised): from 20 s (6 atoms, 525 k-points, 8 steps) to 47 s (12 atoms, 600 k-points, 4 steps) on 16 vCPUs (AMD EPYC), summing to 1.9 min.", "r²SCAN single point with band energies (12 atoms, 600 k-points, bands at 762 k-points, spin-polarised): 54 s on 16 vCPUs (AMD EPYC).", "Together these used 91 vCPU-minutes."]}}